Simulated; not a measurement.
{"material": "amorphous SiO₂/largely crystalline HfO₂ with an oxide layer of 75% Na and 25% Ta", "family": "dipole layers between amorphous silica and largely crystalline hafnia", "design": {"dopant": "Na", "codopant": "Ta", "share": 25}, "added_cations_1e14_per_cm2": {"Na": 5.44, "Ta": 1.81}, "method": "Learned potentials made this structure. NEP89 quenched the two films, and PET-MAD relaxed them, and then, with every mass set to 25 u, melted the middle of the stack at 5000 K, held it at 3200 K for 4.5 ps, cooled it to 1400 K in 9 ps and then to 100 K, and relaxed it. r²SCAN at 500 eV (PAW, Γ point, dipole correction) then relaxed it for up to 12 steps, towards 0.12 eV/Å. Atoms tagged 0 stayed where the potentials put them, and those tagged 2 moved as one body. The undoped stacks' and crystalline oxides' values were calculated beforehand in the DFT code, with the same PAW files. A threshold shift is the vacuum step of a blank, which is the same stack with a layer of HfO₂, less this stack's.", "check_against_measurements": "This method missed its check: for six elements, differences between mean shifts were 0.32 V off, where 0.25 was allowed and predicting no change gives 0.44. That supports a large change's direction, and not its size. The other quantities are unchecked. No measured shift was compared for Na.", "limits": "There is no silicon channel, gate metal or fixed charge, and the layer was put at the interface by hand. The potentials have no explicit long-range electrostatics. PET-MAD's energies favour large dipoles more than r²SCAN's do, so it probably exaggerates differences between layers. The slab's free faces can set its gap. The melt's height is fixed by an assumed volume for each oxide, which the added thickness mostly repeats.", "note": "This is one small glass. Its step scatters from glass to glass by 0.6 to 1.2 V, depending on the layer, so only the mean of many is a prediction. A state's shares are as the DFT code divides it among the atoms, and another division would give other shares.", "zero_of_the_shifts": "The blank only adds HfO₂ to HfO₂, which should shift nothing, yet its vacuum step lies 0.26 ± 0.05 V from that of the stack with no layer, for an unknown cause. So the zero of these shifts is unsure by about that much, and those from the blank were mostly more negative than the measured ones.", "threshold_shift_of_all_cells_V": {"mean": -1.334, "standard_error": 0.088, "cells": 127, "mean_from_the_stack_with_no_layer": -1.066}, "r2SCAN": {"vacuum_step_hafnia_less_silica_eV": 0.018, "slab_gap_eV": 4.259, "highest_filled_state_shares": {"O": 0.95, "Si": 0.0, "Hf": 0.04, "Ta": 0.0, "Na": 0.01}, "lowest_empty_state_shares": {"O": 0.66, "Si": 0.27, "Hf": 0.0, "Ta": 0.03, "Na": 0.03}, "threshold_shift_V": -1.446, "largest_force_left_eV_per_angstrom": 0.098, "dopants": {"Na": {"effective_coordination_number": 4.29, "oxygen_bond_angstrom": 2.364, "share_of_its_oxygens_on_Si": 0.43, "share_of_its_oxygens_on_Hf": 0.52}, "Ta": {"effective_coordination_number": 4.13, "oxygen_bond_angstrom": 1.889, "share_of_its_oxygens_on_Si": 0.5, "share_of_its_oxygens_on_Hf": 0.3}}, "Si_O_Si_bridges": 43, "oxygens_on_one_Si": 10, "O_O_bonds": 0}, "structure_from_the_learned_potentials": {"cell_angstrom": [10.5, 10.5, 29.0], "elements": "O Si Si Si O O O Si O O O Si Si O Si O Si Si Si O Si O O Si O O O Si Si O O O O O Si O O Si O O Si O O O O Si O O Si O O O O Si O Si O O O Si Si O O Si O O O O O O O O O O O O O O O Hf O O O Hf O O O Hf O O Hf O Hf O O O O Hf O O O Hf O O Hf O O Hf Hf Hf O O O Hf O Hf O O O O O Hf Hf Hf Hf O O O Hf Hf O O Hf O O O Hf Hf Hf O Hf O O O O Ta Na O Na Na O Na O Na O O Na Ta O O", "tags": "0011110000011011100100011010011000111010011111001101010011111000110111101221211111121212122121112112222112212112212122121212211112221222112122211111111111111111", "positions_angstrom": [[3.377, 3.662, 6.132], [4.443, 4.417, 7.116], [7.343, 6.702, 9.201], [4.746, 1.686, 13.962], [8.036, 6.849, 13.532], [2.117, 6.559, 12.3], [4.053, 10.207, 8.581], [3.452, 9.07, 7.578], [10.32, 10.194, 5.946], [0.429, 7.787, 7.229], [9.6, 4.135, 7.444], [3.185, 10.352, 12.16], [5.112, 0.015, 9.807], [0.727, 4.237, 5.489], [5.812, 2.522, 11.137], [5.419, 1.573, 9.879], [1.25, 7.795, 11.758], [1.226, 7.245, 8.578], [0.24, 4.218, 8.562], [10.353, 9.576, 17.734], [5.361, 7.169, 7.061], [0.87, 9.965, 8.401], [9.397, 2.346, 5.455], [8.851, 8.218, 13.111], [0.647, 1.486, 10.168], [4.699, 8.564, 6.674], [7.299, 3.078, 10.789], [9.644, 3.925, 5.857], [10.428, 0.563, 9.076], [2.026, 9.231, 12.114], [9.124, 10.398, 9.773], [4.219, 6.012, 6.994], [7.773, 5.666, 8.088], [6.551, 6.678, 6.069], [1.478, 2.317, 11.325], [4.65, 3.609, 11.204], [9.723, 4.142, 9.945], [0.819, 9.331, 6.901], [5.57, 1.755, 12.541], [2.749, 7.837, 8.416], [1.814, 3.294, 6.335], [8.329, 7.945, 9.42], [2.719, 1.298, 11.663], [3.812, 0.206, 13.717], [5.962, 5.291, 12.933], [3.593, 4.181, 15.458], [6.019, 4.172, 6.724], [0.948, 5.666, 8.674], [8.041, 9.314, 10.264], [6.538, 9.754, 9.78], [9.992, 1.498, 7.823], [10.308, 7.706, 12.494], [1.41, 1.772, 5.925], [3.614, 4.261, 10.155], [2.364, 9.515, 6.45], [7.235, 5.285, 6.579], [4.624, 7.716, 12.707], [2.156, 3.621, 10.506], [0.937, 7.754, 10.125], [8.32, 4.36, 10.827], [7.5, 5.316, 13.481], [4.112, 3.984, 8.641], [5.928, 7.349, 8.588], [10.37, 1.303, 6.241], [7.418, 5.713, 10.473], [0.737, 2.771, 12.624], [1.483, 3.366, 7.933], [8.084, 8.984, 11.834], [4.369, 9.926, 11.129], [8.61, 4.612, 12.408], [3.841, 5.786, 10.63], [8.346, 4.826, 5.462], [8.395, 1.609, 16.447], [3.41, 5.34, 21.727], [10.408, 0.089, 21.724], [0.156, 1.573, 17.927], [6.908, 7.867, 21.537], [8.603, 1.839, 19.622], [4.956, 4.289, 16.372], [3.378, 7.9, 19.365], [5.149, 6.652, 19.91], [1.7, 1.418, 19.91], [2.516, 8.052, 15.017], [10.409, 3.866, 23.113], [1.677, 9.181, 19.576], [8.657, 2.572, 23.484], [5.959, 1.716, 14.991], [1.659, 1.202, 22.007], [3.413, 1.302, 17.939], [5.158, 7.824, 23.493], [3.41, 3.864, 23.11], [6.699, 6.985, 17.823], [5.16, 1.201, 22.007], [2.256, 4.303, 16.372], [1.636, 6.633, 19.848], [9.01, 9.135, 14.369], [3.407, 2.613, 21.524], [8.839, 0.386, 18.057], [5.184, 1.394, 19.941], [1.663, 5.012, 23.544], [3.409, 0.086, 21.721], [8.659, 6.458, 22.024], [1.658, 2.572, 23.478], [4.971, 3.975, 19.402], [1.504, 5.455, 17.987], [8.659, 10.268, 23.541], [10.41, 5.342, 21.732], [7.046, 8.205, 19.388], [10.408, 9.121, 23.12], [1.638, 0.138, 18.133], [3.471, 6.385, 17.934], [5.159, 2.571, 23.479], [10.401, 2.617, 21.526], [7.001, 2.989, 16.171], [5.159, 5.011, 23.543], [10.373, 8.075, 19.348], [10.4, 7.868, 21.538], [8.656, 7.825, 23.499], [8.76, 9.399, 19.659], [6.908, 2.615, 21.525], [8.672, 6.849, 19.85], [8.658, 1.205, 22.01], [6.674, 2.794, 19.388], [5.161, 6.453, 22.021], [6.91, 3.864, 23.112], [7.094, 9.815, 17.876], [5.088, 9.138, 19.414], [6.165, 1.817, 17.739], [5.146, 0.021, 17.937], [3.409, 9.12, 23.116], [6.911, 5.34, 21.729], [1.66, 10.267, 23.538], [0.124, 2.881, 19.387], [5.158, 10.267, 23.539], [1.656, 7.825, 23.491], [8.661, 5.013, 23.545], [5.366, 5.562, 18.112], [3.458, 2.601, 19.459], [6.909, 9.119, 23.119], [10.248, 4.4, 18.267], [1.659, 6.454, 22.021], [6.91, 0.087, 21.724], [3.407, 7.865, 21.536], [7.628, 4.465, 14.863], [1.768, 0.196, 15.971], [4.144, 6.044, 12.643], [0.194, 8.468, 15.722], [3.64, 2.751, 14.529], [7.235, 10.174, 15.212], [0.444, 4.979, 12.806], [3.547, 5.32, 14.304], [4.326, 7.835, 10.268], [3.208, 9.204, 17.583], [0.938, 2.076, 14.849], [7.13, 4.181, 17.956], [5.071, 9.902, 16.015], [8.676, 5.823, 17.635], [3.214, 9.556, 15.605], [1.966, 3.92, 19.325], [0.24, 6.973, 17.645]]}, "structure_after_r2SCAN": {"cell_angstrom": [10.5, 10.5, 29.0], "elements": "O Si Si Si O O O Si O O O Si Si O Si O Si Si Si O Si O O Si O O O Si Si O O O O O Si O O Si O O Si O O O O Si O O Si O O O O Si O Si O O O Si Si O O Si O O O O O O O O O O O O O O O Hf O O O Hf O O O Hf O O Hf O Hf O O O O Hf O O O Hf O O Hf O O Hf Hf Hf O O O Hf O Hf O O O O O Hf Hf Hf Hf O O O Hf Hf O O Hf O O O Hf Hf Hf O Hf O O O O Ta Na O Na Na O Na O Na O O Na Ta O O", "tags": "0011110000011011100100011010011000111010011111001101010011111000110111101221211111121212122121112112222112212112212122121212211112221222112122211111111111111111", "positions_angstrom": [[3.377, 3.662, 6.132], [4.443, 4.417, 7.116], [7.36, 6.724, 9.181], [4.902, 1.588, 13.751], [8.119, 6.86, 13.52], [2.229, 6.574, 12.176], [4.053, 10.207, 8.581], [3.452, 9.07, 7.578], [10.32, 10.194, 5.946], [0.429, 7.787, 7.229], [9.6, 4.135, 7.444], [3.221, 10.354, 12.046], [5.17, 0.017, 9.742], [0.727, 4.237, 5.489], [5.902, 2.494, 10.995], [5.511, 1.571, 9.715], [1.307, 7.787, 11.704], [1.226, 7.245, 8.578], [0.24, 4.218, 8.562], [10.549, 9.436, 17.433], [5.361, 7.169, 7.061], [0.87, 9.965, 8.401], [9.397, 2.346, 5.455], [8.944, 8.196, 13.048], [0.659, 1.51, 10.134], [4.699, 8.564, 6.674], [7.353, 3.119, 10.661], [9.644, 3.925, 5.857], [10.428, 0.563, 9.076], [2.059, 9.242, 12.01], [9.135, 10.412, 9.78], [4.219, 6.012, 6.994], [7.773, 5.666, 8.088], [6.551, 6.678, 6.069], [1.498, 2.312, 11.307], [4.706, 3.528, 11.163], [9.766, 4.142, 9.93], [0.819, 9.331, 6.901], [5.732, 1.618, 12.334], [2.749, 7.837, 8.416], [1.814, 3.294, 6.335], [8.365, 7.963, 9.32], [2.758, 1.296, 11.554], [3.928, 0.155, 13.544], [6.066, 5.287, 12.876], [3.73, 4.032, 15.224], [6.019, 4.172, 6.724], [0.948, 5.666, 8.674], [8.074, 9.294, 10.218], [6.578, 9.734, 9.737], [9.992, 1.498, 7.823], [10.389, 7.636, 12.462], [1.41, 1.772, 5.925], [3.659, 4.235, 10.168], [2.364, 9.515, 6.45], [7.235, 5.285, 6.579], [4.759, 7.741, 12.619], [2.188, 3.645, 10.534], [0.913, 7.772, 10.095], [8.368, 4.391, 10.78], [7.602, 5.325, 13.42], [4.112, 3.984, 8.641], [5.928, 7.349, 8.588], [10.37, 1.303, 6.241], [7.48, 5.764, 10.467], [0.738, 2.716, 12.607], [1.483, 3.366, 7.933], [8.139, 8.905, 11.769], [4.418, 9.928, 11.046], [8.692, 4.624, 12.344], [3.986, 5.753, 10.6], [8.346, 4.826, 5.462], [8.652, 1.505, 16.066], [3.619, 5.182, 21.374], [10.618, -0.069, 21.371], [0.359, 1.432, 17.552], [7.118, 7.709, 21.184], [8.819, 1.672, 19.282], [5.113, 4.113, 16.105], [3.574, 7.746, 19.026], [5.373, 6.5, 19.556], [1.905, 1.259, 19.55], [2.663, 7.915, 14.695], [10.619, 3.708, 22.76], [1.878, 9.021, 19.257], [8.867, 2.414, 23.131], [6.118, 1.604, 14.768], [1.868, 1.044, 21.654], [3.634, 1.148, 17.583], [5.368, 7.666, 23.139], [3.619, 3.706, 22.757], [6.894, 6.823, 17.453], [5.37, 1.044, 21.654], [2.4, 4.097, 16.134], [1.831, 6.477, 19.504], [9.177, 9.173, 14.246], [3.617, 2.455, 21.17], [9.023, 0.228, 17.727], [5.381, 1.239, 19.585], [1.872, 4.854, 23.191], [3.618, -0.072, 21.368], [8.868, 6.3, 21.671], [1.868, 2.414, 23.124], [5.167, 3.81, 19.062], [1.683, 5.303, 17.692], [8.869, 10.111, 23.188], [10.619, 5.184, 21.378], [7.242, 8.028, 19.025], [10.617, 8.964, 22.766], [1.836, -0.015, 17.818], [3.663, 6.23, 17.607], [5.368, 2.413, 23.126], [10.611, 2.459, 21.173], [7.209, 2.849, 15.916], [5.369, 4.853, 23.189], [10.565, 7.925, 19.009], [10.609, 7.711, 21.185], [8.866, 7.668, 23.146], [8.939, 9.251, 19.314], [7.117, 2.457, 21.171], [8.872, 6.69, 19.49], [8.868, 1.047, 21.656], [6.876, 2.648, 19.083], [5.371, 6.296, 21.667], [7.12, 3.706, 22.759], [7.3, 9.642, 17.499], [5.295, 8.976, 19.073], [6.46, 1.627, 17.439], [5.359, -0.13, 17.624], [3.618, 8.962, 22.763], [7.12, 5.182, 21.376], [1.87, 10.109, 23.185], [0.318, 2.719, 19.036], [5.367, 10.109, 23.186], [1.866, 7.668, 23.138], [8.87, 4.855, 23.192], [5.56, 5.409, 17.783], [3.653, 2.453, 19.11], [7.119, 8.962, 22.765], [10.424, 4.246, 17.941], [1.869, 6.297, 21.668], [7.119, -0.071, 21.371], [3.616, 7.707, 21.182], [7.797, 4.45, 14.764], [1.922, 0.019, 15.669], [4.257, 6.069, 12.586], [0.403, 8.325, 15.444], [3.826, 2.698, 14.218], [7.342, 10.09, 14.995], [0.605, 4.934, 12.788], [3.627, 5.272, 14.181], [4.289, 7.84, 10.251], [3.389, 9.04, 17.278], [0.439, 1.775, 14.934], [7.336, 4.03, 17.668], [5.24, 9.745, 15.705], [8.866, 5.669, 17.228], [3.378, 9.401, 15.32], [2.152, 3.761, 19.004], [0.432, 6.824, 17.307]]}, "run_times": ["melt and quench of 2 cells with the learned potential PET-MAD, 64 runs (160 atoms): 1,994 to 6,026 s each on 4 vCPUs (AMD EPYC, Intel Xeon).", "r²SCAN relaxation, 127 runs (160 atoms): 106 to 1,113 s each on 16 vCPUs (AMD EPYC, Intel Xeon).", "HSE06 single point, 4 runs (160 atoms): 590 to 739 s each on 16 vCPUs (AMD EPYC, Intel Xeon)."]}